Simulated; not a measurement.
{"formula": "MnPdPt4As", "space_group": "P4/mmm", "property": "magnetic moments under pressure", "method": {"name": "r²SCAN, from cells of slightly less and more volume with the shape and atoms relaxed, at 0 K", "program": "dft", "known_error": "In our tests of r²SCAN on three strongly magnetic metals, the net moment's fall with pressure was within 12% of the measured one in two of them, but three times too small in YFe₂, and in 29 crystals whose d ln m/d ln V was 1 or more, another meta-GGA found no magnetic order in half, and typically differed by a factor of two in the rest."}, "notes": ["The values leave out spin–orbit coupling.", "The remaining notes are on the crystal's structure and ground state.", "r²SCAN can give a metal moments that are too large, or that the real one lacks, and can choose the wrong order."], "values": {"log_moment_slope_with_log_volume": 0.24, "hydrostatic_bulk_modulus_GPa": 199}, "structure": {"cell": {"a": 3.948, "c": 7.069}, "sites": [["Mn", "1a", 0, 0, 0], ["Pd", "1c", 0.5, 0.5, 0], ["Pt", "4i", 0, 0.5, 0.2777], ["As", "1d", 0.5, 0.5, 0.5]], "relaxed_in": "r²SCAN", "starting_structure": "a calculated one from the Open Quantum Materials Database"}, "ground_state": {"method": "r²SCAN", "program": "dft", "energy_above_hull_meV_per_atom": 17, "magnetic_order": "ferromagnetic"}, "notes_on_the_results": {"notes": ["With 2% less and more volume (steps of 0.02 in ln V), and the shape and atoms relaxed, in the same magnetic order, the pressure changes by +4.19 and −3.77 GPa, which is a bulk modulus of 199 GPa. Each 1% of volume changes a by 0.30% and c by 0.41%.", "The integral of the spin density's size, which is 0.72 μB per atom, changes by −0.49% when squeezed and by +0.49% when stretched, so d ln m/d ln V is 0.24. The net moment changes by −0.026 and +0.027 μB per formula unit."]}, "run_times": {"this_property": ["r²SCAN relaxation in a fixed cell, 5 runs (7 atoms, 810 k-points, spin-polarised): from 13 s (1 step) to 19 s (3 steps) on 16 vCPUs (AMD EPYC), summing to 75 s."]}}